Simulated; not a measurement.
{"formula": "FeTe", "space_group": "Cmme", "property": "relaxed structure and ground state", "method": {"name": "B3LYP", "program": "dft", "in_general": "The crystal is relaxed with density functional theory in a plane-wave PAW code, using B3LYP, a hybrid functional that was fitted to molecules, with a fifth of exact exchange, with spin. DFT starts from a learned potential's guess (PET-MAD or PET-OMat) where that lies near the starting structure, and from the starting structure too where the guess goes far. A few collinear magnetic orders are tried wherever a moment survives, and the relaxation keeps the starting symmetry unless such an order lowers it. All this is at 0 K, for perfectly ordered crystals, without zero-point energy, spin–orbit coupling, a Hubbard U or long-range dispersion forces. Here r²SCAN relaxes each crystal first and searches its magnetic orders. B3LYP then relaxes it again on a coarser k-mesh, and its energy is corrected to the usual mesh by the change that r²SCAN shows between the two. In HSE06, where we tested it, that leaves an error of about 2 meV per atom in an insulator, and up to 20 in a metal. Where both functionals give a crystal no moments and a gap of over 0.15 eV, and r²SCAN shows that the coarser mesh displaces its structure, that is corrected in the same way.", "caveats": ["Spin–orbit coupling, which is left out, may narrow this gap. In our tests on 257 tellurides, pooled over methods from PBE and r²SCAN to hybrids and G₀W₀, it took 0.2 eV off the gap in the median, and up to 0.6.", "Real crystals have extra Fe between the layers, as in Fe₁.₀₅Te. It is left out here."]}, "caution": "Some of these results are doubtful; see the notes after them.", "values": {"volume_Å3_per_atom": 51.48, "density_g_per_cm3": 2.96, "formation_energy_eV_per_atom": -0.345, "band_gap_eV": 1.64, "least_direct_gap_eV": 1.64, "magnetic_order": "antiferromagnetic", "net_spin_moment_μB_per_formula_unit": 0.0, "largest_atomic_spin_moment_μB": 3.3}, "structure": {"cell": {"a": 5.702, "b": 6.278, "c": 11.504}, "sites": [["Fe", "4a", 0.25, 0, 0], ["Te", "4g", 0, 0.25, 0.1427]], "relaxed_in": "B3LYP", "starting_structure": "a calculated one from the Materials Project", "before_relaxation": {"space_group": "P4/nmm", "origin_choice": 2, "cell": {"a": 3.656, "c": 6.515}, "sites": [["Fe", "2a", 0.75, 0.25, 0], ["Te", "2c", 0.25, 0.25, 0.2797]]}}, "notes_on_the_results": {"notes": ["Relaxed FeTe: space group Cmme, 4 atoms in the primitive cell, 51.48 Å³ per atom, 2.96 g/cm³", "The crystal began in space group P4/nmm with 4 atoms in the primitive cell, and lost some of that symmetry.", "Neighbours: Fe has 4 Te at 2.68 Å and 4 Fe (2 at 2.85 and 2 at 3.14 Å) [FeTe₄ tetrahedron, angles 104 to 116°]. Te has 4 Fe at 2.68 Å.", "The strongest bonds, judged by their lengths, form layers.", "Formation energy: −0.345 eV per atom, from ferromagnetic bcc Fe (space group Im-3m) and trigonal Te (space group P3_121).", "Magnetism: antiferromagnetic, with no net moment. Spins are parallel out to 2.85 Å, and opposed in all of the Fe–Fe pairs at 3.14 Å and in all at 4.24 Å. The moments within atomic spheres, whose radii are about 0.4 of each atom's shortest bond and so grow with it, are Fe ±3.30 μB. r²SCAN searched the magnetic orders from 22 collinear starts, and its best with opposed spins was then relaxed in B3LYP, as were parallel spins. In B3LYP it lies 212 meV per Fe below them, give or take 8 on these k-meshes. So that difference isn't given as the energy between orders. In r²SCAN itself, the best order with opposed spins lies 181 meV per Fe below parallel spins. The parallel state has little or no gap there.", "r²SCAN had relaxed the crystal to 26.70 Å³ per atom.", "In our tests HSE06 gave gaps of over 1 eV to several magnetic chalcogenides of V to Ni that may really be metals. So this one's gap may be false too, and its energy and structure are less sure than usual.", "Band gap (B3LYP): 1.64 eV, direct. That is in the zone of the magnetic cell, which is twice as large as the crystal's primitive cell and folds its bands. Spin–orbit coupling, which is left out, may narrow this gap. In our tests on 257 tellurides, pooled over methods from PBE and r²SCAN to hybrids and G₀W₀, it took 0.2 eV off the gap in the median, and up to 0.6. On this structure r²SCAN's gap is 0.71 eV, and direct."], "on_the_method": {"caveats": ["In our tests HSE06 gave gaps of over 1 eV to several magnetic chalcogenides of V to Ni that may really be metals. So this one's gap may be false too, and its energy and structure are less sure than usual.", "Its layers, chains or molecules are all but unbound in this functional, so its volume probably depends on where the relaxation stopped."]}}, "run_times": {"this_calculation": ["r²SCAN single point, 29 runs: from 6 s (4 atoms, 48 k-points, spin-polarised) to 20 s (8 atoms, 144 k-points, spin-polarised, light settings) on 4 vCPUs, summing to 6.1 min.", "r²SCAN single point, 3 runs (spin-polarised): from 12 s (8 atoms, 250 k-points, light settings) to 26 s (4 atoms, 1,152 k-points) on 16 vCPUs, summing to 58 s.", "r²SCAN relaxation, 3 runs (4 atoms): from 12 s (392 k-points, 6 steps) to 26 s (432 k-points, spin-polarised, 9 steps) on 4 vCPUs (Intel Xeon), summing to 51 s.", "r²SCAN relaxation, 14 runs (spin-polarised): from 6 s (8 atoms, 200 k-points, 2 steps) to 78 s (16 atoms, 108 k-points, 11 steps) on 16 vCPUs, summing to 5.6 min.", "r²SCAN single point, 3 runs (spin-polarised, light settings): from 17 s (4 atoms, 288 k-points) to 46 s (8 atoms, 200 k-points) on 4 vCPUs (Intel Xeon), summing to 81 s.", "B3LYP single point, 2 runs (8 atoms, spin-polarised): 13 s (25 k-points, cell with vacuum) and 24 s (64 k-points) on 16 vCPUs (AMD EPYC).", "PBEsol+U single point, 7 runs (spin-polarised): from 3 s to 11 s (both of those: 8 atoms, 16 k-points) on 4 vCPUs (AMD EPYC), summing to 51 s.", "PBEsol+U search for the lowest filling of the orbitals, 2 runs (spin-polarised, light settings): 25 s (4 atoms, 32 k-points) and 31 s (8 atoms, 16 k-points) on 4 vCPUs (AMD EPYC).", "B3LYP single point, 3 runs (spin-polarised): from 2.5 min to 6.3 min (both of those: 4 atoms, 128 k-points) on 16 vCPUs, summing to 13 min.", "PBEsol+U single point (4 atoms, 32 k-points, spin-polarised): 3 s on 4 vCPUs (AMD EPYC).", "B3LYP relaxation, 2 runs (8 atoms, spin-polarised): 29 s (25 k-points, cell with vacuum, 2 steps) and 8.3 min (64 k-points, 23 steps) on 16 vCPUs (AMD EPYC).", "B3LYP relaxation, 3 runs (4 atoms, spin-polarised): from 3.0 min (48 k-points, 2 steps) to 72 min (128 k-points, 22 steps) on 16 vCPUs, summing to 90 min.", "r²SCAN single point with band energies (8 atoms, 100 k-points, bands at 75 k-points, spin-polarised, cell with vacuum): 16 s on 16 vCPUs (AMD EPYC).", "r²SCAN single point with band energies (8 atoms, 100 k-points, bands at 8 k-points, spin-polarised, cell with vacuum): 14 s on 4 vCPUs (AMD EPYC).", "B3LYP single point with band energies (8 atoms, 25 k-points, bands at 2 k-points, spin-polarised, cell with vacuum): 27 s on 16 vCPUs (AMD EPYC).", "Together these used 33 vCPU-hours."]}}